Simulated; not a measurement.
{"formula": "FeNi5", "space_group": "C2/m", "property": "magnetocrystalline anisotropy and orbital moments", "method": {"name": "r²SCAN with spin–orbit coupling, in the projected form, by second variation, summed by tetrahedra", "program": "dft", "known_error": "On 20 ferromagnetic metals in our tests, given their measured structures and orders, it had the measured easy direction for 16 and the anisotropy constant within a factor of two for 10, but another order can reverse its sign. r²SCAN has no unique form for spins that can tilt. On 60 random magnets with small cells, in the DFT code but with smearing, older PAW data and coarser k-meshes, the spin–orbit part in its multicollinear form, which we trust less, differed from the projected form's by a median of 21%, and had the other sign for 6. In the projected form, second variation came within 10% of self-consistent runs for 56 of the 58 of those that had both."}, "notes": ["The anisotropy field is 2K/M, the magnetic hardness is √(K/μ₀M²), and the bound on the energy product is for a coercivity as large as that field.", "The anisotropy is for 0 K, and includes the dipolar energy. We haven't tested the orbital moments against measurements.", "An element's sites are numbered as they come in the structure.", "The remaining notes are on the crystal's structure and ground state.", "r²SCAN puts the magnetic metals Cr, Fe and Co too low in energy beside many of their compounds, so one that has been made can seem unstable, most of all where that element is among its competing phases.", "r²SCAN can give a metal moments that are too large, or that the real one lacks, and can choose the wrong order."], "caution": "The crystal's structure or ground state is in some doubt; see the notes after the results.", "structure": {"cell": {"a": 10.756, "b": 2.478, "c": 4.963, "beta": 103.4}, "sites": [["Fe", "2a", 0, 0, 0], ["Ni", "2c", 0, 0, 0.5], ["Ni", "4i", 0.3318, 0, 0.1668], ["Ni", "4i", 0.3347, 0, 0.6646]], "relaxed_in": "r²SCAN", "starting_structure": "a calculated one from the Alexandria database"}, "values": {"anisotropy_constant_MJ_per_m3": 0.31, "anisotropy_energy_meV_per_magnetic_atom": 0.021, "easy_axis": "[0.13 0 1]", "hard_axis": "[1 0 −0.14]", "direction_is_clear_of_the_k_point_error": true, "anisotropy_field_T": 0.66, "magnetic_hardness_parameter": 0.53, "bound_on_the_energy_product_kJ_per_m3": 271, "spin_magnetisation_T": 1.17, "orbital_moments_μB": {"spins along [0.13 0 1]": {"Fe": 0.054, "Ni1": 0.048, "Ni2": 0.049, "Ni3": 0.044}, "spins along b": {"Fe": 0.05, "Ni1": 0.049, "Ni2": 0.044, "Ni3": 0.046}}}, "ground_state": {"method": "r²SCAN", "program": "dft", "energy_above_hull_meV_per_atom": 41, "magnetic_order": "ferromagnetic"}, "notes_on_the_results": {"notes": ["Spin–orbit coupling is added to the collinear state by second variation. In r²SCAN the spin moments within atomic spheres are Fe 3.04, Ni1 0.80, Ni2 0.77, Ni3 0.75 μB. The magnetic atoms are taken to be those of Fe, Ni1, Ni2 and Ni3.", "The easiest direction is [0.13 0 1]. Spins along b cost 0.0205 meV per magnetic atom more, and along [1 0 −0.14], the hardest, 0.0385. The barrier between the first two is K = 0.307 MJ/m³, to within about 0.030 from the k-points and how they are summed.", "In meV per magnetic atom, the energy along b less that along [0.13 0 1] is made of +0.0266 from spin–orbit coupling in second variation with smearing, +0.0018 from removing the smearing and −0.0079 from the dipolar fields between the atoms (without a sample's shape). Half the change in each element's spin–orbit energy is Fe +0.0101, Ni +0.0168. That splits what two elements cause together equally between them, and would add up to the first part if second order were exact.", "Orbital moments are means over a site's atoms, projected on orthogonalised (Löwdin) atomic orbitals, in second variation, and positive where parallel to the atom's spin.", "The dipolar part is summed over the spin density of the run without spin–orbit coupling. It leaves out each atom's field on itself, taking an atom to be all the points that lie nearest to it. With touching spheres as the atoms, it would be −0.0078 meV per magnetic atom, in place of −0.0079.", "In its projected form, r²SCAN sees the spin density only along the direction that is being tested, so a tilt of the spins away from that direction has no exchange field.", "The finest k-mesh has 4,800 points. The directions' energies are summed on it by tetrahedra, which have no smearing but converge more slowly with the k-mesh. The density, the spin and orbital moments and the elements' shares have a Gaussian smearing of 0.1 eV. The PAW data and the cutoff, of 561 eV, are the defaults of the DFT code.", "The remaining notes are on the crystal's structure and ground state.", "Another structure of this formula, one from Alexandria in space group Cmmm, lies 38 meV per atom below the crystal."]}, "run_times": {"this_property": ["r²SCAN single point (6 atoms, 600 k-points, spin-polarised): 29 s on 4 vCPUs (Intel Xeon).", "NumPy and SciPy, dipolar sum over the spin density: 2 s on 4 vCPUs (Intel Xeon).", "r²SCAN single point with force-theorem magnetic anisotropy, continued from the converged state (6 atoms, 600 k-points, 4,800-point k-mesh for the non-self-consistent bands, spin-polarised): 4.5 min on 4 vCPUs (Intel Xeon).", "Together these used 20 vCPU-minutes."]}}